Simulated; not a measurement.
{"formula": "K3Na2TlF6", "space_group": "C2/m", "property": "electric field gradients and quadrupole couplings", "method": {"name": "r²SCAN", "program": "dft", "known_error": "In our tests on 74 crystals, 83 quadrupole couplings of various elements lay typically 10% from the measured ones, and within 25% four times in five, though small ones can be far off."}, "notes": ["The gradients are for atoms at rest. Vzz is the tensor's principal value of largest size. A coupling is the size of eQVzz/h, for the isotope's tabulated quadrupole moment Q (Stone, IAEA, INDC(NDS)-0833, 2021). A site's number counts its element's sites in the structure's order.", "Spin–orbit coupling is left out, which can move the gradients at and beside Tl. In our tests it moved some heavy elements' by next to nothing, and Bi's in Bi₂Se₃ by over half.", "We haven't compared a gradient at Tl with measurement, so the known error doesn't cover it.", "The remaining notes are on the crystal's structure and ground state.", "Without spin–orbit coupling, the gap in r²SCAN of a halide of Tl or Pb is typically about 10% too narrow.", "With spin–orbit coupling a gap in r²SCAN is usually too narrow, so it needn't be nearer the real one than the gap without."], "caution": "Some of these results are doubtful; see the notes after them.", "values": {"sites": {"K1": {"Vzz_1e21_V_per_m2": 3.12, "asymmetry": 0.25, "isotope": "39K", "quadrupole_coupling_size_MHz": 4.55, "highest_NQR_line_MHz": 2.3}, "K2": {"Vzz_1e21_V_per_m2": 1.33, "asymmetry": 0.83, "isotope": "39K", "quadrupole_coupling_size_MHz": 1.93, "highest_NQR_line_MHz": 1.07}, "Na": {"Vzz_1e21_V_per_m2": 0.53, "asymmetry": 0.87, "Vzz_axis": "at 85° to its shortest bond (to F)", "isotope": "23Na", "quadrupole_coupling_size_MHz": 1.33, "highest_NQR_line_MHz": 0.745}, "Tl": {"Vzz_1e21_V_per_m2": -7.77, "asymmetry": 0.63}, "F1": {"Vzz_1e21_V_per_m2": -0.65, "asymmetry": 0.2}, "F2": {"Vzz_1e21_V_per_m2": -0.3, "asymmetry": 0.32}, "F3": {"Vzz_1e21_V_per_m2": 0.95, "asymmetry": 0.19}}}, "structure": {"cell": {"a": 15.795, "b": 3.638, "c": 7.358, "beta": 103.22}, "sites": [["K", "2a", 0, 0, 0], ["K", "4i", 0.3358, 0, 0.6712], ["Na", "4i", 0.3275, 0, 0.1541], ["Tl", "2c", 0, 0, 0.5], ["F", "4i", 0.1728, 0, 0.6099], ["F", "4i", 0.1749, 0, 0.0699], ["F", "4i", 0.4839, 0, 0.2274]], "relaxed_in": "r²SCAN", "starting_structure": "a calculated one from the Alexandria database"}, "ground_state": {"method": "r²SCAN", "program": "dft", "energy_above_hull_meV_per_atom": 61, "magnetic_order": "none"}, "notes_on_the_results": {"notes": ["Where the asymmetry is near 1, Vzz's sign and axis say little."]}, "run_times": {"this_property": ["r²SCAN single point with electric field gradients (12 atoms, 200 k-points): 28 s on 4 vCPUs (Intel Xeon)."]}}